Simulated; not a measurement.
{"formula": "BaMnPF", "space_group": "P4/nmm", "property": "relaxed structure and formation energy", "method": {"name": "r²SCAN", "program": "dft", "known_error": "On compounds other than oxides and halides in our tests, it missed measured formation enthalpies by 0.06 eV per atom and volumes by 1.6% on average. Its competing phases and elements may have used any of our builds. Put on one zero, their energies agreed within 0.13 meV per atom in nine of ten, but about one magnetic run in fifty ended in another state."}, "notes": ["The hull is built from a list of measured and predicted phases of these elements, in the same method. Most of those were relaxed by a learned potential and then loosely by DFT, which in a few left the potential's cell as it was.", "In our tests the cohesive energies of 22 transition metals missed by 0.4 eV per atom on average, and a compound carries its elements' errors in proportion.", "Our list of phases has no other structure of this formula, so none was compared.", "r²SCAN can choose the wrong magnetic order, or give one to a crystal that really has none."], "caution": "Some of these results are doubtful; see the notes after them.", "values": {"formation_energy_eV_per_atom": -2.244, "energy_above_hull_meV_per_atom": 0, "cohesive_energy_eV_per_atom": 4.63, "band_gap_eV": 1.23, "gap_is_direct": false, "least_direct_gap_eV": 1.29, "density_g_per_cm3": 4.87, "volume_Å3_per_atom": 20.66, "magnetic_order": "antiferromagnetic", "kind_of_order_is_decided_in_this_method": true, "net_moment_μB_per_formula_unit": 0.0, "dimensions_of_bonding": 3, "is_polar": false, "nearest_neighbours_Å": {"Mn–P": 2.48, "Ba–F": 2.62}, "neighbours": {"Ba": "4 F at 2.62 Å and 4 P at 3.47 Å [BaF₄P₄ square antiprism]", "Mn": "4 P at 2.48 Å and 4 Mn at 2.95 Å [MnP₄ tetrahedron, angles 107 to 115°]", "P": "4 Mn at 2.48 Å and 4 Ba at 3.47 Å", "F": "4 Ba at 2.62 Å"}, "shortest_distances_of_other_pairs_Å": {"Ba–Mn": 3.79}, "lowest_mixture_of_other_formulas": [{"formula": "BaMn2P2", "space_group": "I4/mmm", "share_of_atoms": 0.625, "formation_energy_eV_per_atom": -1.051, "structure_is_from": "the Materials Project"}, {"formula": "BaF2", "space_group": "Fm-3m", "share_of_atoms": 0.375, "formation_energy_eV_per_atom": -4.183, "structure_is_from": "the Materials Project"}], "energy_above_that_mixture_meV_per_atom": -18}, "measured": ["Measured at 293 K: a = 4.179 Å and c = 9.504 Å (Kabbour et al., Journal of Materials Chemistry, 2005; COD 7203816). The relaxed volume is 0.4% smaller. In the measured cell, the relaxed fractional coordinates put every atom within 0.04 Å of its measured place.", "Measured: volume 20.75 Å³/atom (293 K, diffraction)."], "structure": {"origin_choice": 2, "cell": {"a": 4.166, "c": 9.523}, "sites": [["Ba", "2c", 0.25, 0.25, 0.3329], ["Mn", "2a", 0.75, 0.25, 0], ["P", "2c", 0.25, 0.25, 0.8593], ["F", "2b", 0.75, 0.25, 0.5]], "relaxed_in": "r²SCAN", "before_relaxation": {"source": "a measured one from the Crystallography Open Database", "space_group": "P4/nmm", "origin_choice": 2, "cell": {"a": 4.179, "c": 9.504}, "sites": [["Ba", "2c", 0.25, 0.25, 0.3334], ["Mn", "2a", 0.75, 0.25, 0], ["P", "2c", 0.25, 0.25, 0.8556], ["F", "2b", 0.75, 0.25, 0.5]]}}, "notes_on_the_results": {"notes": ["DFT reaches this structure both by itself and after a learned potential has taken the relaxation's first steps. No distortion of lower symmetry was looked for, except any that an order of spins or orbitals brings, so the crystal may be unstable against one.", "Through its 4 P and 4 F, Ba shares faces with 4 Ba, edges with 4 Ba and 4 Mn, and corners with 4 Ba and 8 Mn. Through its 4 P, Mn shares edges with 4 Ba and 4 Mn, and corners with 8 Ba and 4 Mn (Mn–P–Mn 115°).", "The formation energy is relative to bcc Ba, antiferromagnetic δ-Mn (lower in r²SCAN than its usual form), black P (measured enthalpies usually start from red P or else from white P, which lies higher) and F₂ molecules.", "The relaxed crystal is itself among the listed phases, and the Materials Project or the COD lists a sample in its space group.", "The band gap is indirect, from Γ to M. The least direct gap lies at Γ.", "Without a U, the gap in r²SCAN of a compound with moments on an open d shell can be several times too narrow."]}, "run_times": {"relaxation_and_ground_state": ["r²SCAN single point, 9 runs (8 atoms, spin-polarised): from 9 s (64 k-points) to 25 s (256 k-points) on 4 vCPUs, summing to 2.4 min.", "r²SCAN single point, 6 runs (16 atoms, spin-polarised, light settings): from 6 s to 12 s (both of those: 150 k-points) on 16 vCPUs (AMD EPYC), summing to 54 s.", "r²SCAN relaxation, 3 runs (8 atoms, spin-polarised): from 16 s (100 k-points, 5 steps) to 24 s (256 k-points, 8 steps) on 4 vCPUs, summing to 60 s.", "r²SCAN relaxation (8 atoms, 216 k-points, spin-polarised, 5 steps): 8 s on 16 vCPUs (AMD EPYC).", "r²SCAN single point with band energies (8 atoms, 256 k-points, bands at 58 k-points, spin-polarised): 13 s on 16 vCPUs (AMD EPYC).", "r²SCAN single point with band energies (8 atoms, 256 k-points, bands at 13 k-points, spin-polarised): 21 s on 4 vCPUs (AMD EPYC).", "Together these used 35 vCPU-minutes."]}}